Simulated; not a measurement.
{"formula": "CdGaSbSe", "space_group": "R3m", "property": "point defect", "of": {"defect": "In on Cd's site"}, "method": {"name": "HSE06 supercell at one k-point, with the atoms held where r²SCAN+rVV10 left them after a search in PBEsol, and corrected for its size", "program": "VASP 6.6.1, with our DFT code for the band gap and the permittivities, and pydefect 0.10.1 for the correction"}, "notes": ["Charges from +1 to −1 were calculated, in a supercell of 48 atoms whose images lie 11.4 Å apart. There, at one mean-value k-point, away from Γ, VASP relaxed eleven defect structures with PBEsol, and then, with r²SCAN+rVV10, the best at each charge that the defect held. A relaxation stops, often at its first step in the second functional, once it is predicted to gain under 4 meV more in the first or 8 meV in the second, and that gain is counted. One that runs out of steps may have up to 50 meV left. The size correction (after Kumagai and Oba) uses a static permittivity of 12.5 to 12.9 by axis.", "Only the nearest neighbours are listed, so longer bonds may be left out.", "A shallow level's depth isn't the hybrid's own, since the model takes its mass and permittivity from the study in r²SCAN.", "The remaining notes are on the crystal's structure and ground state.", "Without spin–orbit coupling, a narrow gap in r²SCAN+rVV10 of a compound of Sb, Te, Hg or Tl can be too wide as well as too narrow.", "With spin–orbit coupling a gap in r²SCAN+rVV10 is usually too narrow, so it needn't be nearer the real one than the gap without."], "structure": {"cell": {"a": 4.305, "c": 21.238}, "sites": [["Cd", "3a", 0, 0, 0], ["Ga", "3a", 0, 0, 0.4956], ["Sb", "3a", 0, 0, 0.8692], ["Se", "3a", 0, 0, 0.3799]], "relaxed_in": "r²SCAN+rVV10", "starting_structure": "a guess, made by putting other elements into a structure that a learned potential had relaxed, and scaling its cell"}, "values": {"host_band_gap_eV": 0.97, "stable_charges": [1, 0], "transition_levels": [{"charges": "+1/0", "above_valence_band_eV": 0.97, "below_conduction_band_eV": 0.0, "kind": "shallow donor"}]}, "ground_state": {"method": "r²SCAN+rVV10", "program": "our DFT code", "energy_above_hull_meV_per_atom": 13, "magnetic_order": "none"}, "notes_on_the_results": {"notes": ["VASP then ran HSE06 on two of the defect's structures and on the perfect cell, with the atoms held. Those are the states that were stable in r²SCAN or might become so, and the hybrid hasn't tested any other charge. The valence-band top is the perfect cell's highest level, moved by r²SCAN's step from its k-point to the true top, and the gap of 1.0 eV is HSE06's by our DFT code. These values leave out spin–orbit coupling, which narrows the ground state's gap by 0.20 eV.", "As the Fermi level rises through the gap, the defect's charge goes from +1 to 0. (+1/0) is shallow: no deeper state of its electron was found, and a hydrogen-like model with a calculated band mass of 0.088 free-electron masses binds it by under 0.01 eV. No negative state was found to be stable in the gap.", "Counting from the valence-band top, the study from r²SCAN+rVV10's energies, in the same gap, has (+1/0) shallow, under 0.01 eV from the conduction-band bottom by a hydrogen-like model.", "At a charge of +1, it has 3 Se at 2.67 Å and 1 Sb at 2.82 Å, where Cd had 3 Se at 2.68 Å and 1 Sb at 2.78 Å."], "on_the_method": {"known_error": "Twenty donors' levels were 0.13 eV from measured ones on average, but the eight deeper than 0.1 eV were 0.3 off and the worst 1.2."}}, "run_times": {"this_property": ["Our DFT code, r²SCAN single point, 2 runs (4 atoms): 6 s (108 k-points) and 8 s (392 k-points) on 4 vCPUs (AMD EPYC).", "Our DFT code, r²SCAN single point with band energies, 4 runs (4 atoms, 196 k-points): from 7 s (bands at 21 k-points) to 24 s (bands at 150 k-points) on 4 vCPUs (AMD EPYC), summing to 47 s.", "Our DFT code, HSE06 single point with band energies (4 atoms, 196 k-points, bands at 3 k-points): 65 s on 16 vCPUs (AMD EPYC).", "Our DFT code, r²SCAN single point with band energies (4 atoms, 196 k-points, bands at 4 k-points): 8 s on 4 vCPUs (AMD EPYC).", "Our DFT code, r²SCAN DFPT Γ-point phonons, permittivity and Born charges with their ground state (4 atoms, 392 k-points, further k-points of its own for the field's response): 49 s on 16 vCPUs (AMD EPYC).", "pydefect, finite-size charge corrections, 11 runs: 2 s each on 4 vCPUs, summing to 22 s.", "Its runs, timed or not, include those on the perfect crystal, and the semilocal search for the defect's structures."]}}